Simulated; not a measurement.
{"series": "Al(CH3CH(CH2)CH3)2F* (CH3CH(CH2)CH3 is isobutyl, C4H9), on the clean faces of conductors", "what_changes": "the face", "about": "These values are gathered from the members' own records, and the series may have further members that aren't given here. A pair of members is compared in the methods that have both. The methods disagree on it if two put it in opposite orders, each by more than any stated margin, and it's otherwise too close to tell if one is within that margin. Signs are counted likewise. A percentage is null where the mean size is within the margin. Agreement between methods doesn't show that they're right.", "quantities": [{"quantity": "the energy of Al(CH3CH(CH2)CH3)2F(g) → Al(CH3CH(CH2)CH3)2F*, in eV", "methods_and_checks": ["Plane-wave PAW DFT. rev-vdW-DF2 made the structures and vibrations, from starts that learned potentials proposed, and r²SCAN+rVV10, optB88-vdW and RPBE are single points on those structures. optB88-vdW is close kin to rev-vdW-DF2, so their agreement shows little, and RPBE has no dispersion, so it binds large fragments too weakly. A star marks what is adsorbed. Each fragment is alone in its cell on a clean face, where a film that grows is crowded and rough. Energies are electronic, with no zero-point energy unless they say so. Against 9 binding energies of H, O and small molecules on Ru, Rh and Ir, derived from measurements, the mean absolute error was 0.33 eV (29% of the mean size) in rev-vdW-DF2, 0.49 (43%) in r²SCAN+rVV10, 0.33 (29%) in optB88-vdW and 0.29 (25%) in RPBE. In rev-vdW-DF2, all of them were too strong. RPBE's error is mostly that of NH₃ and two alkanes, which it binds too weakly or not at all. In rev-vdW-DF2, 7 differences between them of over 0.2 eV (0.61 on average) were 25% off, and 100% had the right sign. So rev-vdW-DF2 missed our pass mark (0.2 eV and 25%, with differences under 50% off and 85% right in sign). Trends between faces are barely tested. No measured case had a halogen, a precursor or a large ligand, or was on Mo or a compound. In all 26 whole reactions that were checked against tabulated enthalpies (of metal halides, carbonyls and RuO₄), all four methods put the way from the gaseous precursor to the film too far uphill, by a mean 1.6 to 1.9 eV a molecule (47% to 57% of the mean size). Their spread doesn't show this error, and how it's shared among the steps is unknown."], "members": [{"member": "Al₃Ta(110)", "rev-vdW-DF2": -1.92, "r²SCAN+rVV10": -2.16, "optB88-vdW": -1.97, "RPBE": -0.49}, {"member": "Al₃Ti(110)", "note": "In DFT 3 of its 5 starts didn't stay whole, and the lowest of those became Al(CH3CH(CH2)CH3)F* + CH3CH(CH2)CH3*, so this minimum may be a high and short-lived one, whose energy is no guide to how strongly the face binds it.", "rev-vdW-DF2": -1.59, "r²SCAN+rVV10": -1.78, "optB88-vdW": -1.64, "RPBE": -0.2}, {"member": "CoAl(110)", "note": "In DFT 2 of its 4 starts didn't stay whole, and the lowest of those became Al(CH3CH(CH2)CH3)F* + CH3CH(CH2)CH3*, so this minimum may be a high and short-lived one, whose energy is no guide to how strongly the face binds it.", "rev-vdW-DF2": -1.99, "r²SCAN+rVV10": -2.25, "optB88-vdW": -2.1, "RPBE": -0.15}, {"member": "D0₂₃-ZrAl₃(110)", "note": "In DFT 2 of its 4 starts didn't stay whole, and the lowest of those became Al(CH3CH(CH2)CH3)F* + CH3CH(CH2)CH3*, so this minimum may be a high and short-lived one, whose energy is no guide to how strongly the face binds it.", "rev-vdW-DF2": -1.78, "r²SCAN+rVV10": -1.98, "optB88-vdW": -1.82, "RPBE": -0.41}, {"member": "NiAl(100)", "note": "In DFT 1 of its 4 starts didn't stay whole, and the lowest of those became Al(CH3CH(CH2)CH3)F* + CH3CH(CH2)CH3*, so this minimum may be a high and short-lived one, whose energy is no guide to how strongly the face binds it.", "rev-vdW-DF2": -2.41, "r²SCAN+rVV10": -2.66, "optB88-vdW": -2.57, "RPBE": -0.95}, {"member": "NiAl(110)", "rev-vdW-DF2": -1.73, "r²SCAN+rVV10": -1.92, "optB88-vdW": -1.87, "RPBE": -0.17}, {"member": "Ni₂Al₃(10-11)", "rev-vdW-DF2": -2.15, "r²SCAN+rVV10": -2.29, "optB88-vdW": -2.32, "RPBE": -0.84}, {"member": "RhAl(110)", "rev-vdW-DF2": -2.11, "r²SCAN+rVV10": -2.4, "optB88-vdW": -2.23, "RPBE": -0.33}, {"member": "γ-TiAl(110)", "rev-vdW-DF2": -1.71, "r²SCAN+rVV10": -1.93, "optB88-vdW": -1.77, "RPBE": -0.38}], "agreement": {"margin": 0.05, "all methods but RPBE": {"on_each_member's_sign": {"agree": 9, "disagree": 0}, "on_each_pair's_order": {"agree": 31, "disagree": 1, "too_close_to_tell": 4}}, "all methods": {"on_each_member's_sign": {"agree": 9, "disagree": 0}, "on_each_pair's_order": {"agree": 22, "disagree": 7, "too_close_to_tell": 7}}, "r²SCAN+rVV10 against rev-vdW-DF2": {"on_each_member's_sign": {"agree": 9, "disagree": 0}, "on_each_pair's_order": {"agree": 31, "disagree": 0, "too_close_to_tell": 5}, "mean_difference": -0.22, "mean_absolute_difference_as_percent_of_the_mean_size": 11.4, "mean_absolute_difference_in_changes_between_members_as_percent_of_their_mean_size": 17.4}, "optB88-vdW against rev-vdW-DF2": {"on_each_member's_sign": {"agree": 9, "disagree": 0}, "on_each_pair's_order": {"agree": 32, "disagree": 0, "too_close_to_tell": 4}, "mean_difference": -0.1, "mean_absolute_difference_as_percent_of_the_mean_size": 5.2, "mean_absolute_difference_in_changes_between_members_as_percent_of_their_mean_size": 19.6}, "RPBE against rev-vdW-DF2": {"on_each_member's_sign": {"agree": 9, "disagree": 0}, "on_each_pair's_order": {"agree": 23, "disagree": 5, "too_close_to_tell": 8}, "mean_difference": 1.5, "mean_absolute_difference_as_percent_of_the_mean_size": 77.5, "mean_absolute_difference_in_changes_between_members_as_percent_of_their_mean_size": 70.4}}}]}